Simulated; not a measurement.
{"formula": "Ba2NbWO6", "space_group": "Fm-3m", "property": "dielectric response", "method": {"name": "r²SCAN+U (U = 3 eV on W) finite displacements for the vibrations and the Born charges, by forces and Berry phases, and HSE06 perturbation theory for the electronic permittivity, at 0 K, in its magnetic order and averaged over that order's domains", "program": "dft", "known_error": "In our tests of this method on magnetic insulators in which HSE06 gave a value, most of them with a U, the electronic permittivity was typically 5% from the measured one (12 crystals, whose mean errors reached 10%), and the static one typically 7% (15, many measured at room temperature, whose mean errors reached 21%), but no tested crystal had a moment on a 4d or 5d metal."}, "notes": ["Perturbation theory here doesn't take r²SCAN with spin, so the electronic permittivity is HSE06's, on the same structure.", "The indices and the reflectance, at normal incidence, hold well below the gap and above the vibrations, and the polarisability is by Clausius and Mossotti's relation.", "Tensors have x along a and y in the plane of a and b, and a Born tensor is that of the atom at its site's listed position, with a row for each direction of the field.", "The listed frequencies are harmonic, at Γ and transverse, with each degenerate set given once. Stability away from Γ wasn't calculated.", "The values leave out spin–orbit coupling.", "The remaining notes are on the crystal's structure and ground state.", "The gap in r²SCAN+U may be too narrow, but a U on Mo or W can also open a gap in a crystal that is really a metal.", "The magnetic orders were compared without spin–orbit coupling, which is strong on W, and can change which is lowest.", "r²SCAN+U can choose the wrong magnetic order, or give one to a crystal that really has none."], "caution": "Some of these results are doubtful; see the notes after them.", "structure": {"cell": {"a": 8.22}, "sites": [["Ba", "8c", 0.25, 0.25, 0.25], ["Nb", "4a", 0, 0, 0], ["W", "4b", 0.5, 0.5, 0.5], ["O", "24e", 0.2435, 0, 0]], "relaxed_in": "r²SCAN+U (U = 3 eV on W)", "starting_structure": "a calculated one from the Alexandria database"}, "values": {"static_permittivity": 24.2, "electronic_permittivity": 8.98, "ionic_permittivity": 15.2, "refractive_index": 3.0, "principal_refractive_indices": [2.996, 2.996, 2.996], "birefringence": 0.0, "reflectance_below_the_gap": 0.25, "electronic_polarisability_Å3_per_formula_unit": 24.1, "static_permittivity_tensor": [[24.2, 0, 0], [0, 24.2, 0], [0, 0, 24.2]], "electronic_permittivity_tensor": [[8.98, 0, 0], [0, 8.98, 0], [0, 0, 8.98]], "born_charges_e": [{"site": "Ba", "mean": 2.88}, {"site": "Nb", "mean": 8.33}, {"site": "W", "mean": 2.67}, {"site": "O", "mean": -2.79, "tensor": [[-4.97, 0, 0], [0, -1.71, 0], [0, 0, -1.71]]}], "infrared_active_frequencies_cm-1": [122, 252, 338, 526], "permittivity_that_each_adds": [5.39, 0.17, 6.65, 2.96], "other_optical_frequencies_cm-1": [115, 130, 296, 381, 619, 728], "highest_polar_longitudinal_frequency_cm-1": 640}, "ground_state": {"method": "r²SCAN+U", "program": "dft", "energy_above_hull_meV_per_atom": 30, "magnetic_order": "antiferromagnetic"}, "notes_on_the_results": {"notes": ["Of the 15.2 that the ions add to the mean permittivity, 6.65 comes from the vibration at 338 cm⁻¹ (kinetic energy 61% O and 38% Nb), 5.39 from that at 122 cm⁻¹ (57% Ba, 27% W and 10% O) and 2.96 from that at 526 cm⁻¹ (97% O). The polar vibrations' mean frequency, weighted by what each adds and taken over inverse squares, is 187 cm⁻¹.", "The lowest optical vibration's kinetic energy is 100% Ba, and the highest one's 100% O.", "Where the gap without exact exchange is narrow or closed, as it is here, HSE06's electronic permittivity can be far off.", "The structure's symmetry forbids piezoelectricity.", "For comparison, the crystal was relaxed again and calculated wholly in PBEsol, with a U of 6.2 eV on W. Its volume there is 0.8% smaller. Its gap on the k-mesh is then 1.34 eV. That gives a mean electronic permittivity of 6.28 and a static one of 22.2, with the lowest vibration at 89 cm⁻¹. That relaxation, and any run in PBEsol with phonons or Berry phases, count in this record's times, but not in its values.", "The remaining notes are on the crystal's structure and ground state.", "The lowest calculated mixture of competing phases rests on the fitted energy of W, with which that metal's compounds are usually off by 0.1 eV for each of its atoms, and seldom by over 0.3. Alloys and other metal-rich compounds of W are left out in r²SCAN+U, and one of them might lower the mixture."]}, "run_times": {"this_property": ["r²SCAN+U finite-difference Γ-point phonons with their ground state (20 atoms, 96 k-points, spin-polarised): 3.5 min on 16 vCPUs (Intel Xeon).", "r²SCAN+U single point with Berry-phase polarisation, 13 runs (20 atoms, 245 k-points, spin-polarised): 5 s to 2.2 min each on 16 vCPUs, summing to 9.4 min.", "HSE06 single point (20 atoms, 36 k-points, spin-polarised): 23 s on 16 vCPUs (AMD EPYC).", "HSE06 DFPT permittivity and Born charges with their ground state (20 atoms, 36 k-points, 384-point k-mesh for the field's response in a reduced basis, 2×2×2 k-mesh for the exact exchange in that response, spin-polarised): 61 min on 32 vCPUs (Intel Xeon).", "PBEsol+U single point, 2 runs (20 atoms, spin-polarised): 14 s (36 k-points) and 28 s (150 k-points) on 4 vCPUs (Intel Xeon).", "PBEsol+U relaxation (20 atoms, 36 k-points, spin-polarised, 5 steps): 25 s on 4 vCPUs (Intel Xeon).", "PBEsol+U single point with band energies, 3 runs (20 atoms, 150 k-points, spin-polarised): from 7 s (bands at 33 k-points) to 17 s (bands at 18 k-points) on 16 vCPUs, summing to 33 s.", "PBEsol+U DFPT Γ-point phonons, permittivity and Born charges with their ground state (20 atoms, 64 k-points, further k-points of its own for the field's response, spin-polarised): 3.3 min on 16 vCPUs (Intel Xeon).", "Together these used 37 vCPU-hours."]}}